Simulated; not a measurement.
{"formula": "CaMg3Ta2N6", "space_group": "C2/m", "property": "band gap under pressure", "method": {"name": "r²SCAN, from cells of slightly less and more volume with the shape and atoms relaxed, at 0 K", "program": "dft", "known_error": "In our tests of r²SCAN on nine mostly stiff crystals without moments, the gap's dE/d ln V was on average 1.0 eV from the measured one and its dE/dP 7 meV per GPa, though a soft crystal's error per GPa can be many times that."}, "notes": ["The slopes leave out spin–orbit coupling, which can change them.", "The remaining notes are on the crystal's structure and ground state.", "The gap in r²SCAN is typically 20 to 30% too narrow, by our tests."], "caution": "Some of these results are doubtful; see the notes after them.", "structure": {"cell": {"a": 14.153, "b": 3.116, "c": 6.251, "beta": 101.04}, "sites": [["Ca", "2a", 0, 0, 0], ["Mg", "2c", 0, 0, 0.5], ["Mg", "4i", 0.3265, 0, 0.1623], ["Ta", "4i", 0.342, 0, 0.663], ["N", "4i", 0.1722, 0, 0.1103], ["N", "4i", 0.1721, 0, 0.5753], ["N", "4i", 0.4805, 0, 0.7207]], "relaxed_in": "r²SCAN", "starting_structure": "a calculated one from the Alexandria database"}, "values": {"gap_slope_with_pressure_meV_per_GPa": null, "gap_slope_with_log_volume_eV": null, "least_direct_gap_slope_with_log_volume_eV": null, "hydrostatic_bulk_modulus_GPa": 113}, "ground_state": {"method": "r²SCAN", "program": "dft", "energy_above_hull_meV_per_atom": 81, "band_gap_eV": 1.17, "band_gap_with_spin_orbit_eV": 1.17, "magnetic_order": "none"}, "notes_on_the_results": {"notes": ["With 2% less and more volume (steps of 0.02 in ln V), and the shape and atoms relaxed, the pressure changes by +2.61 and −1.92 GPa, which is a bulk modulus of 113 GPa. Each 1% of volume changes a by 0.98%, b by 0.04% and c by −0.05%, and the angles too.", "The r²SCAN gap changes by −33 meV when squeezed and by +56 meV when stretched. Those make no single slope. The squeezed side alone gives a dE/d ln V of 1.66 eV and the stretched side 2.80, and neither counts as a result.", "The least direct gap changes by −22 meV when squeezed and by +38 meV when stretched. Those make no single slope. The squeezed side alone gives a dE/d ln V of 1.09 eV and the stretched side 1.88, and neither counts as a result.", "Its elastic constants didn't settle whether the structure is mechanically stable, and these results are for it with its symmetry kept."]}, "run_times": {"this_property": ["r²SCAN relaxation in a fixed cell, 9 runs (12 atoms, 288 k-points): from 8 s (3 steps) to 20 s (4 steps) on 16 vCPUs, summing to 2.1 min.", "r²SCAN single point with band energies, 3 runs (12 atoms, 80 k-points): from 7 s to 8 s (both of those: bands at 62 k-points) on 4 vCPUs (AMD EPYC), summing to 23 s.", "Together these used 36 vCPU-minutes."]}}